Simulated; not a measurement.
{"formula": "Mg2Fe7O12", "space_group": "C2/c", "property": "effective masses", "method": {"name": "r²SCAN+U without spin–orbit coupling or phonons, as the bare bands' conductivity masses, averaged over each edge's carriers at 300 K", "program": "The DFT code and BoltzTraP2 26.3.1"}, "notes": ["A carrier's mass is the harmonic mean over directions.", "The distance to the next band is the least at one k-point, among the states within 0.1 eV of the edge.", "A density-of-states mass is that of one band with both spins which would hold as many carriers.", "The moments are held in their order, which a real crystal may have lost at 300 K. Another order, even of nearly the same energy, can halve or double a heavy mass.", "Values are capped at 50 mₑ. A heavier mass is only rough, and the interpolation's noise can make it far too light.", "These masses can depend strongly on the U, and with the same U two codes differed by a quarter in one of our tests. Real carriers in such a crystal may hop as small polarons, which are left out.", "Coordinates of k are in the reciprocal axes of the conventional cell.", "The remaining notes are on the crystal's structure and ground state.", "In our tests on oxides, the gap in r²SCAN with a U missed measured ones by 0.5 eV on average, and was about as often too wide as too narrow.", "r²SCAN+U can choose the wrong magnetic order, or give one to a crystal that really has none."], "caution": "Some of these results are doubtful; see the notes after them.", "values": {"electron_mass_mₑ": 8.3, "electron_masses_by_direction_mₑ": {"along b": 5.6, "at 8° from [10−1]": 9.4, "at 19° from [101]": 13}, "electron_density_of_states_mass_mₑ": 4.2, "effective_density_of_conduction_states_at_300_K_per_cm3": 2.1e+20, "conduction_bottom_at": "Γ", "distance_to_the_next_conduction_band_of_its_spin_eV": 0.0, "distance_to_the_conduction_bottom_of_the_other_spin_eV": 0.39, "hole_mass_mₑ": 4.8, "hole_masses_by_direction_mₑ": {"at 9° from [101]": 2.3, "at 18° from [10−1]": 5.8, "along b": "over 50"}, "hole_density_of_states_mass_mₑ": 4.0, "effective_density_of_valence_states_at_300_K_per_cm3": 2e+20, "valence_top_at": "zone-boundary point k = (0, 1, 0)", "distance_to_the_next_valence_band_of_its_spin_eV": 0.02, "distance_to_the_valence_top_of_the_other_spin_eV": 0.84}, "structure": {"cell": {"a": 8.418, "b": 8.381, "c": 13.321, "beta": 108.99}, "sites": [["Mg", "8f", 0.0819, 0.2487, 0.1672], ["Fe", "4a", 0, 0, 0], ["Fe", "4c", 0.25, 0.25, 0], ["Fe", "4e", 0, 0.8727, 0.25], ["Fe", "8f", 0.1713, 0.4963, 0.3344], ["Fe", "8f", 0.1629, 0.3738, 0.5851], ["O", "8f", 0.0116, 0.243, 0.0024], ["O", "8f", 0.0771, 0.4971, 0.1733], ["O", "8f", 0.0936, 0.0028, 0.1685], ["O", "8f", 0.1622, 0.26, 0.332], ["O", "8f", 0.1744, 0.259, 0.8401], ["O", "8f", 0.2569, 0.0075, 0.0033]], "relaxed_in": "r²SCAN+U (U = 2.5 eV on Fe)", "starting_structure": "a calculated one from the Materials Project"}, "ground_state": {"method": "r²SCAN+U", "program": "dft", "energy_above_hull_meV_per_atom": 0, "magnetic_order": "ferrimagnetic"}, "notes_on_the_results": {"notes": ["Holes, whose edge lies at the zone-boundary point k = (0, 1, 0): 2.31 mₑ at 9° from [101], 5.83 at 18° from [10−1] and 65 along b, with a harmonic mean of 4.84. Their density-of-states mass, that of one band with both spins which would hold as many carriers as all their valleys do, is 3.98 mₑ. At the edge's own wavevector, the next band of its spin lies 0.22 eV lower. Among the states within 0.1 eV of the edge, that vertical distance falls to about 0.02 eV. The other spin's edge lies about 0.84 eV lower."], "on_the_method": {"known_error": "We have no test on magnets or on bands as narrow as its electrons' and holes', whose masses depend strongly on the functional and the U, and whose real carriers often hop as small polarons."}}, "run_times": {"this_property": ["r²SCAN+U single point with band energies, 9 runs (42 atoms, 120 k-points, spin-polarised): from 62 s (bands at 145 k-points) to 3.9 min (bands at 160 k-points) on 16 vCPUs, summing to 22 min.", "BoltzTraP2, band interpolation and Boltzmann transport (42 atoms, 19 bands, 432 irreducible k-points): 10 s on 4 vCPUs (AMD EPYC).", "Together these used 6.0 vCPU-hours."]}}